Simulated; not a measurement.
{"formula": "NdFe4Sb12", "space_group": "Im-3", "property": "phonon-limited electrical resistivity", "method": {"name": "An attempt at harmonic phonons and their coupling to each spin's electrons by linear response in PBEsol, without spin–orbit coupling, and then at the Boltzmann equation with the spins held as they came out, whose result our own script scales to the converged plasma energies", "program": "our DFT code", "known_error": "It leaves out magnons and disorder of the spins, and in our tests it gave 0.24 to 0.79 times the measured resistivities of seven magnets that are ordered at 300 K, and Fe's current a polarisation of 21%, against 77% measured in a film (arXiv:2412.20531), but no crystal in those tests has 4f moments. Those runs had passed the checks that this one failed."}, "notes": ["Magnons and disorder of the spins are left out. They add to the resistivity and mix the two spins' currents, the more so the nearer the ordering temperature is, which isn't calculated here. The 4f electrons of Nd are held in the core, so their moments neither scatter the carriers here nor count in telling which spin is the majority.", "These numbers are for spins that are held in order, which can itself make directions differ. If the real crystal orders only below 300 K, or not at all, then at 300 K its current isn't polarised, and any disordered moments may scatter more than the phonons do.", "It's in PBEsol since we don't run r²SCAN's linear response on magnets.", "The remaining notes are on the crystal's structure and ground state.", "Nd is calculated as trivalent, with its 4f electrons held in the core, so their moment and levels are left out. Its PAW file is pslibrary's, regenerated with an added f projector that was set by agreement with VASP.", "r²SCAN puts the magnetic metals Cr, Fe and Co too low in energy beside many of their compounds, so one that has been made can seem unstable, most of all where that element is among its competing phases.", "r²SCAN can give a metal moments that are too large, or that the real one lacks, and can choose the wrong order."], "structure": {"cell": {"a": 9.175}, "sites": [["Nd", "2a", 0, 0, 0], ["Fe", "8c", 0.25, 0.25, 0.25], ["Sb", "24g", 0, 0.1606, 0.3354]], "relaxed_in": "r²SCAN", "starting_structure": "a calculated one from the Materials Project"}, "values": {"resistivity_300K_microohm_cm": null}, "ground_state": {"method": "r²SCAN", "program": "our DFT code", "energy_above_hull_meV_per_atom": 63, "magnetic_order_without_4f_moments": "antiferromagnetic"}, "notes_on_the_results": {"notes": ["No value is given. PBEsol loses or turns 100% of its moments, so the response would be of another state than the ground state's. Either state may be the real one.", "Its moments change by 25% with the smearing and k-points of the linear response, so they are too fragile for it. Its electrons' mean free path would be only a few atomic spacings, where the Boltzmann equation fails. The run's numbers follow all the same. They may be far off.", "Our DFT code relaxed the crystal again in PBEsol, starting from the ground state's magnetic order, where its volume is 4.0% smaller. The moments within its atoms' spheres are 76% below the ground state's, and its net moment is 0.92 μB per formula unit, against the ground state's 0.00. Linear response gave its harmonic phonons and their coupling to each spin's electrons, on a mesh that stands for a supercell 16 Å wide.", "With the spins held as they came out, the Boltzmann equation gives a perfect crystal 237 μΩ cm from phonons at 300 K. The mean free path, weighted by the current, comes out at 91.7 nm, far over the 0.483 that λ_tr and the carriers' speeds give, so it isn't among the values. A few carriers with next to nowhere to scatter to probably swamp its mean, and may make the resistivity too low. The main carriers' path is so short that a real crystal's resistivity would begin to saturate.", "Carriers, in PBEsol: those of one spin have a plasma energy of 0.27 eV and 0.006 states per eV per atom, in pockets too small for the mesh. Those of the other have a plasma energy of 1.07 eV and 0.73 states per eV per atom, with λ = 0.99 and λ_tr = 1.01. λ_tr counts each collision by how much it turns the current.", "The current's spin polarisation isn't settled on the Fermi surface's mesh, and is left out.", "By Drude's formula, the resistivity is scaled from the plasma energies on the Fermi surface's mesh to the converged ones. On half as many points along each axis of that mesh, it differs by 23%. For a spin that carries much of the current, the density of states on the mesh for the Fermi surface is 7% above the converged one, so λ is probably about as much too high. The phonons' own mesh wasn't refined. At q = (0.5, 0, 0) and q = (0.5, 0.5, 0.5) in the reciprocal axes of the cell that is given, where a distortion would double the magnetic cell, the phonons are merely interpolated, so an instability there could be missed."]}, "run_times": {"this_property": ["Our DFT code, PBEsol single point (34 atoms, 3×3×3 k-mesh, spin-polarised): 1.7 min on 4 vCPUs (Intel Xeon).", "Our DFT code, PBEsol single point, 2 runs (34 atoms, spin-polarised): 59 s (128 k-points) and 3.8 min (3×3×3 k-mesh) on 16 vCPUs (AMD EPYC).", "Our DFT code, PBEsol relaxation (34 atoms, 54 k-points, spin-polarised, 6 steps): 5.8 min on 16 vCPUs (Intel Xeon).", "Our DFT code, PBEsol DFPT electron–phonon coupling with its ground state and Boltzmann resistivity (34 atoms, 32 k-points, 4-point q-mesh, 864-point fine k- and q-mesh, spin-polarised): 3.9 h on 60 vCPUs (AMD EPYC).", "Together these used 238 vCPU-hours."]}}